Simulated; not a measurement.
{"formula": "Sr2Ir3CuAs4", "space_group": "P-4m2", "property": "Bader charges", "method": {"name": "r²SCAN, with Bader's analysis of the density", "program": "our DFT code", "known_error": "In our tests on over 100 crystals, our DFT code's and VASP's mean charges of an element differed by 0.01 e in the median, and by about 0.3 e at most, in perchlorates, where our DFT code's match a calculation with all the electrons."}, "notes": ["Sites are numbered by element in the order of the structure's list, and are given only where an element's atoms differ by 0.05 e or more.", "A Bader charge is not an oxidation state: in a salt it's usually smaller, and in an alloy it also counts how the atoms share the space.", "Our own script averages the atoms' charges, and gives any maximum of the density on a bond between two like atoms of a non-metal or metalloid to those atoms.", "Electrons between the atoms, as in an electride, count as an atom's unless the density has a maximum there.", "The values leave out spin–orbit coupling."], "structure": {"cell": {"a": 4.4, "c": 9.789}, "sites": [["Sr", "2g", 0, 0.5, 0.2526], ["Ir", "1a", 0, 0, 0], ["Ir", "2g", 0, 0.5, 0.6139], ["Cu", "1b", 0.5, 0.5, 0], ["As", "1c", 0.5, 0.5, 0.5], ["As", "1d", 0, 0, 0.5], ["As", "2g", 0, 0.5, 0.8694]], "relaxed_in": "r²SCAN", "starting_structure": "a calculated one from the Alexandria database"}, "values": {"mean_charges_e": {"Sr": 1.41, "Ir": -0.72, "Cu": 0.18, "As": -0.21}, "charges_of_unlike_sites_e": {"Ir1": -0.69, "Ir2": -0.74, "As1": -0.02, "As2": -0.03, "As3": -0.39}, "mean_basin_volumes_Å3": {"Sr": 17.2, "Ir": 22.1, "Cu": 14.3, "As": 18.6}}, "ground_state": {"method": "r²SCAN", "program": "our DFT code", "energy_above_hull_meV_per_atom": 106, "magnetic_order": "none"}, "run_times": {"this_property": ["Our DFT code, r²SCAN single point with Bader charges (10 atoms, 486 k-points): 52 s on 4 vCPUs (AMD EPYC)."]}}